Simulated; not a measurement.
{"formula": "HoIr2", "space_group": "Fd-3m", "property": "relaxed structure and ground state", "method": {"name": "r²SCAN0", "program": "our DFT code", "in_general": "The crystal is relaxed with density functional theory in our DFT code, a plane-wave PAW code, using r²SCAN0, a hybrid of r²SCAN with a quarter of exact exchange, with spin. DFT starts from a learned potential's guess (PET-MAD or PET-OMat) where that lies near the starting structure, and from the starting structure too where the guess goes far. A few collinear magnetic orders are tried wherever a moment survives, and the relaxation keeps the starting symmetry unless such an order lowers it. All this is at 0 K, for perfectly ordered crystals, without zero-point energy, spin–orbit coupling, a Hubbard U or long-range dispersion forces. Here r²SCAN relaxes each crystal first and searches its magnetic orders. r²SCAN0 then relaxes it again on a coarser k-mesh, and its energy is corrected to the usual mesh by the change that r²SCAN shows between the two. In HSE06, where we tested it, that leaves an error of about 2 meV per atom in an insulator, and up to 20 in a metal. Where both functionals give a crystal no moments and a gap of over 0.15 eV, and r²SCAN shows that the coarser mesh displaces its structure, that is corrected in the same way.", "caveats": ["Holding 4f in the core can leave false steps in formation energy against La and Lu, which keep it in the valence. We haven't measured them in r²SCAN0. A frozen 4f shell overstates the lanthanides' contraction. In our r²SCAN tests against measured cells, insulators' volumes were typically 2% too large with Pr or Nd and 1 to 2% too small with Dy to Tm, against 0.5% too large with Y, La or Lu.", "Our PAW files hold the 4f electrons of Ho in the core, as those of a trivalent ion, so its 4f moments and levels are left out unless a method treats that shell by name."]}, "notes": ["Ho is calculated as trivalent, with its 4f electrons held in the core, so their moment and levels are left out. Its PAW file is pslibrary's, regenerated by Quantum ESPRESSO 7.5's atomic code with an added f projector that was set by agreement with VASP.", "Holding 4f in the core can leave false steps in formation energy against La and Lu, which keep it in the valence. We haven't measured them in r²SCAN0. A frozen 4f shell overstates the lanthanides' contraction. In our r²SCAN tests against measured cells, insulators' volumes were typically 2% too large with Pr or Nd and 1 to 2% too small with Dy to Tm, against 0.5% too large with Y, La or Lu.", "r²SCAN0 began from r²SCAN's result, and ran on a coarser k-mesh. Its energy is corrected to the usual mesh by the change that r²SCAN shows between the two, which in a metal leaves it uncertain by 5 to 20 meV per atom."], "structure": {"origin_choice": 2, "cell": {"a": 7.464}, "sites": [["Ho", "8a", 0.125, 0.125, 0.125], ["Ir", "16d", 0.5, 0.5, 0.5]], "relaxed_in": "r²SCAN0", "starting_structure": "a measured one from the Crystallography Open Database", "before_relaxation": {"space_group": "Fd-3m", "origin_choice": 2, "cell": {"a": 7.503}, "sites": [["Ho", "8a", 0.125, 0.125, 0.125], ["Ir", "16d", 0.5, 0.5, 0.5]]}}, "values": {"volume_Å3_per_atom": 17.32, "density_g_per_cm3": 17.55, "formation_energy_eV_per_atom": -0.982, "band_gap_eV": 0.0, "magnetic_order_without_4f_moments": "none"}, "measured": ["Measured at an unlisted temperature: a = 7.503 Å (Felcher and Koehler, Physical Review 131, 1518, 1963; COD 1523599). The relaxed volume is 1.6% smaller."], "notes_on_the_results": {"notes": ["Relaxed HoIr₂: space group Fd-3m, 6 atoms in the primitive cell, 17.32 Å³ per atom, 17.55 g/cm³", "Neighbours: Ho has 12 Ir at 3.09 Å and 4 Ho at 3.23 Å. Ir has 6 Ir at 2.64 Å and 6 Ho at 3.09 Å [icosahedron].", "Formation energy: −0.982 eV per atom, from hcp Ho (space group P6_3/mmc, with weak ferromagnetic 5d moments in r²SCAN0) and fcc Ir (space group Fm-3m).", "Magnetism: no moments. Ho's 4f moment is left out, since its 4f electrons are held in the core. No lower state with moments came from a search in r²SCAN, or from a start with high spins in r²SCAN0.", "r²SCAN had relaxed the crystal to 17.63 Å³ per atom.", "Band gap (r²SCAN0): none, so it is a metal."]}, "run_times": {"this_calculation": ["Our DFT code, r²SCAN single point, 7 runs (6 atoms): from 7 s (7×7×7 k-mesh, light settings) to 11 s (1,024 k-points) on 4 vCPUs (Intel Xeon), summing to 65 s.", "Our DFT code, r²SCAN relaxation (6 atoms, 7×7×7 k-mesh, 5 steps): 13 s on 4 vCPUs (Intel Xeon).", "Our DFT code, r²SCAN0 single point, 3 runs (6 atoms, 5×5×5 k-mesh): from 35 s to 60 s (spin-polarised) on 16 vCPUs (AMD EPYC), summing to 2.5 min.", "Our DFT code, r²SCAN0 relaxation (6 atoms, 5×5×5 k-mesh, 5 steps): 1.7 min on 16 vCPUs (AMD EPYC).", "Together these used 73 vCPU-minutes."]}}